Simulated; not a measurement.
{"series": "Capture at the levels of v_Hf–H_i in monoclinic HfO₂", "what_changes": "the charge", "about": "These values are gathered from the members' own records, and the series may have further members that aren't given here. A pair of members is compared in the methods that have both. The methods disagree on it if two put it in opposite orders, each by more than any stated margin, and it's otherwise too close to tell if one is within that margin. Signs are counted likewise. A percentage is null where the mean size is within the margin. Agreement between methods doesn't show that they're right.", "quantities": [{"quantity": "the level above the valence band, in eV", "methods_and_checks": ["DFT, in supercells of 120 to 224 sites, with the screened hybrid HSE06, r²SCAN with 1/ε∞ of exact exchange (DD-r²SCAN), the middle-range hybrid HISS and plain r²SCAN. Each has its own band edges and its own curves, along the line between the two charges' minima. A small v is a vacancy. HSE06's levels passed their lab check, missing 55 measured ones, mostly in Si, Ge and GaN, by 0.13 eV on average (10% of the gap), while HISS's and r²SCAN's failed it. HSE06's differences within a host missed by 0.14 eV, nearly their own mean size, its only three in oxides were about 0.4 eV too shallow, and no gate oxide or silicon nitride was checked."], "members": [{"member": "(0/-1)", "HSE06": 1.76, "DD-r²SCAN": 2.18, "HISS": 2.25}, {"member": "(-1/-2)", "note": "-2 is never the stable charge. Its own record has further notes.", "HSE06": 2.1, "DD-r²SCAN": 2.27, "HISS": 2.59}, {"member": "(-2/-3)", "note": "-2 is never the stable charge. Its own record has further notes.", "HSE06": 1.57, "DD-r²SCAN": 2.08, "HISS": 2.18, "r²SCAN": 0.83}], "agreement": {"margin": 0.03, "all methods": {"on_each_member's_sign": {"disagree": 0}, "on_each_pair's_order": {"disagree": 0}}, "DD-r²SCAN against HSE06": {"on_each_member's_sign": {"disagree": 0}, "on_each_pair's_order": {"disagree": 0}, "mean_difference": 0.367, "mean_absolute_difference_as_percent_of_the_mean_size": 20.3, "mean_absolute_difference_in_changes_between_members_as_percent_of_their_mean_size": 64.2}, "HISS against HSE06": {"on_each_member's_sign": {"disagree": 0}, "on_each_pair's_order": {"disagree": 0}, "mean_difference": 0.53, "mean_absolute_difference_as_percent_of_the_mean_size": 29.3, "mean_absolute_difference_in_changes_between_members_as_percent_of_their_mean_size": 22.6}}}, {"quantity": "the mean of the two charges' relaxation energies, in eV", "methods_and_checks": ["DFT, in supercells of 120 to 224 sites, with the screened hybrid HSE06, r²SCAN with 1/ε∞ of exact exchange (DD-r²SCAN), the middle-range hybrid HISS and plain r²SCAN. Each has its own band edges and its own curves, along the line between the two charges' minima. A small v is a vacancy. These missed their lab check: 20 in HSE06, mostly in GaN, were too large by 0.17 eV on average (53% of their mean), as an offset and not a factor, though changes within a host were good to 28%."], "members": [{"member": "(0/-1)", "HSE06": 1.51, "DD-r²SCAN": 1.58, "HISS": 1.68}, {"member": "(-1/-2)", "note": "-2 is never the stable charge. Its own record has further notes. HSE06's, DD-r²SCAN's and HISS's rest on an extended curve.", "HSE06": 3.54, "DD-r²SCAN": 3.76, "HISS": 4.34}, {"member": "(-2/-3)", "note": "-2 is never the stable charge. Its own record has further notes. r²SCAN's rests on an extended curve.", "HSE06": 1.45, "DD-r²SCAN": 1.54, "HISS": 1.66}]}, {"quantity": "the classical barrier to capturing an electron, in eV, where the level is in the gap and the curves give one under 2.5", "methods_and_checks": ["DFT, in supercells of 120 to 224 sites, with the screened hybrid HSE06, r²SCAN with 1/ε∞ of exact exchange (DD-r²SCAN), the middle-range hybrid HISS and plain r²SCAN. Each has its own band edges and its own curves, along the line between the two charges' minima. A small v is a vacancy. These missed their lab check: half of 16 in HSE06 were 0.12 to 2.3 eV where the measured activation energy is under 0.09, so a high one doesn't show that the real capture is slow."], "members": [{"member": "(0/-1)"}, {"member": "(-1/-2)", "note": "-2 is never the stable charge. Its own record has further notes. HSE06's, DD-r²SCAN's and HISS's rest on an extended curve.", "HSE06": 0.05, "DD-r²SCAN": 0.01, "HISS": 0.07}, {"member": "(-2/-3)", "note": "-2 is never the stable charge. Its own record has further notes."}]}, {"quantity": "the classical barrier to capturing a hole, in eV, where the level is in the gap and the curves give one under 2.5", "methods_and_checks": ["DFT, in supercells of 120 to 224 sites, with the screened hybrid HSE06, r²SCAN with 1/ε∞ of exact exchange (DD-r²SCAN), the middle-range hybrid HISS and plain r²SCAN. Each has its own band edges and its own curves, along the line between the two charges' minima. A small v is a vacancy. These missed their lab check: half of 16 in HSE06 were 0.12 to 2.3 eV where the measured activation energy is under 0.09, so a high one doesn't show that the real capture is slow."], "members": [{"member": "(0/-1)", "note": "HSE06's, DD-r²SCAN's and HISS's rest on an extended curve.", "HSE06": 0.03, "HISS": 0.06}, {"member": "(-1/-2)", "note": "-2 is never the stable charge. Its own record has further notes."}, {"member": "(-2/-3)", "note": "-2 is never the stable charge. Its own record has further notes. HSE06's, DD-r²SCAN's, HISS's and r²SCAN's rest on an extended curve.", "HSE06": 0.03, "r²SCAN": 0.0}]}]}